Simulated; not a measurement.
{"formula": "SrBi2SnS6", "space_group": "R3", "property": "surface energy and band edges", "of": {"face": "(1 0 -1 1)", "terminations": ["half a plane of S, with Sn at 0.43 Å beneath it as cut", "half a plane of S, with Bi at 0.72 Å, S at 1.07 Å and S at 1.76 Å beneath it as cut"]}, "method": {"name": "r²SCAN+rVV10 on a slab, with HSE06 for the band edges that are marked so", "program": "dft", "known_error": "In our tests on ten faces, ionisation energies were on average 0.4 eV off in HSE06 and 0.8 in r²SCAN, and up to 1.1 and 1.7 too low (MgO), and seven faces' affinities 0.3 and 0.4 eV off on average, and up to 0.9 and 1.2; the surface energy is untested."}, "notes": ["The band edges given are the crystal's own.", "The surface stress is rough: in our test on one face of a metal, it went from 0.8 to 1.9 N/m with the mesh and the thickness.", "The cut leaves half of one plane on each side, and a face that ends in a whole plane can have very different values.", "The cut breaks 6.6 Bi–S (2.77 to 2.85 Å), 5.5 Sn–S (2.56 to 2.60 Å) and 1.1 Sr–S (2.87 Å) bonds per nm², for the two new faces together.", "The slab's two sides differ, so its energy and stress are their means, and any pair of numbers is in the order of the terminations.", "The slab is bare and stoichiometric. A learned potential (PET-OMat) chose its cut and starting positions, from which r²SCAN+rVV10 relaxed it, with its middle held. A reconstruction may have been missed.", "The remaining notes are on the crystal's structure and ground state.", "Without spin–orbit coupling, the gap in r²SCAN+rVV10 of a compound of Pb, Bi or Po can be far wider than the real one, as it is in PbTe and Bi₂Te₃.", "With spin–orbit coupling a gap in r²SCAN+rVV10 is usually too narrow, so it needn't be nearer the real one than the gap without."], "caution": "Some of these results are doubtful; see the notes after them.", "values": {"mean_surface_energy_J_per_m2": 0.62, "ionisation_energy_eV": [6.07, 5.84], "electron_affinity_eV": [4.74, 4.51], "ionisation_energy_hse06_eV": [6.3, 5.99], "electron_affinity_hse06_eV": [4.57, 4.26], "work_function_eV": [5.87, 5.64], "mean_tensile_surface_stress_averaged_over_directions_N_per_m": 0.2, "outer_atoms_move_out_from_slab_middle_A": [{"S": 0.32}, {"S": 0.15}]}, "structure": {"cell": {"a": 7.027, "c": 18.532}, "sites": [["Sr", "3a", 0, 0, 0], ["Bi", "3a", 0, 0, 0.2047], ["Bi", "3a", 0, 0, 0.7132], ["Sn", "3a", 0, 0, 0.5136], ["S", "9b", 0.0382, 0.3371, 0.1102], ["S", "9b", 0.0629, 0.6836, 0.272]], "relaxed_in": "r²SCAN+rVV10", "starting_structure": "a calculated one from the Alexandria database", "slab": {"atoms": 80, "thickness_A": 23.1, "surface_cell": {"a": 7.39, "b": 12.38, "gamma": 93.3}}}, "ground_state": {"method": "r²SCAN+rVV10", "program": "dft", "energy_above_hull_meV_per_atom": 90, "magnetic_order": "none"}, "notes_on_the_results": {"notes": ["Relaxing moves S atoms by up to 1.3 Å, so the values are of a face that has rearranged, and may no longer end as it was cut.", "The slab has no gap, because its faces have states of their own or charge passes between them. Moments or a larger reconstruction could open a gap and lower the energy.", "HSE06 was run on a mesh that is coarse for a slab with no gap, so its band edges are less sure.", "The values leave out spin–orbit coupling, which takes the crystal's gap from 1.33 to 1.04 eV, and can move both band edges.", "Another cut of this face, which the learned potential puts about as low or lower, wasn't calculated to the end or failed a check."]}, "run_times": {"this_property": ["The learned potential PET-OMat, first guess at the structure, which DFT may not use (10 atoms): 10 s on 4 vCPUs (Intel Xeon).", "The learned potential PET-OMat, screening and relaxations of candidate slabs, 5 runs (at most 128 atoms): from 67 s (1 face) to 9.4 min (14 faces) on 16 vCPUs (AMD EPYC), summing to 16 min.", "r²SCAN+rVV10 single point, 28 runs: from 6 s (20 atoms, 30 k-points) to 4.4 min (120 atoms, 20 k-points, cell with vacuum) on 16 vCPUs, summing to 35 min.", "r²SCAN+rVV10 single point, 5 runs (10 atoms): from 14 s (45 k-points) to 20 s (36 k-points) on 4 vCPUs (Intel Xeon), summing to 78 s.", "r²SCAN+rVV10 relaxation in a fixed cell, 6 runs (cell with vacuum): from 15 s (30 atoms, 9 k-points, 6 steps) to 3.2 min (80 atoms, 15 k-points, 9 steps) on 16 vCPUs (AMD EPYC), summing to 7.7 min.", "r²SCAN+rVV10 single point with band energies (40 atoms, 64 k-points, bands at 8 k-points, cell with vacuum): 64 s on 16 vCPUs (Intel Xeon).", "r²SCAN+rVV10 single point with band energies, 2 runs (10 atoms, bands at 1 k-point): 14 s (3×3×3 k-mesh) and 19 s (4×4×4 k-mesh) on 4 vCPUs (Intel Xeon).", "HSE06 single point with band energies (10 atoms, 4×4×4 k-mesh, bands at 2 k-points): 37 s on 16 vCPUs (AMD EPYC).", "HSE06 single point, 2 runs (cell with vacuum): 41 s (30 atoms, 9 k-points) and 4.4 min (60 atoms, 6 k-points) on 16 vCPUs (AMD EPYC).", "Together these used 18 vCPU-hours.", "These runs were for 8 cuts of its faces together."]}}